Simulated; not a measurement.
{"material": "amorphous SiO₂/largely crystalline HfO₂ with an oxide layer of Gd, at 10.9×10¹⁴ cations/cm²", "family": "thinner and thicker dipole layers between amorphous silica and largely crystalline hafnia", "design": {"dopant": "Gd", "codopant": null, "share": 50, "cations": 12}, "added_cations_1e14_per_cm2": {"Gd": 10.88}, "method": "Learned potentials made this structure. NEP89 quenched the two films, and PET-MAD relaxed them, and then, with every mass set to 25 u, melted the middle of the stack at 5000 K, held it at 3200 K for 4.5 ps, cooled it to 1400 K in 9 ps and then to 100 K, and relaxed it. r²SCAN in VASP at 420 eV (PAW, Γ point, dipole correction) then relaxed it for up to 12 steps, towards 0.12 eV/Å. Atoms tagged 0 stayed where the potentials put them, and those tagged 2 moved as one body. A threshold shift is the vacuum step of a blank, which is the same stack with a layer of HfO₂, less this stack's. The learned potential is poor for open 4f shells, so it melted Y in place of Gd, and only the DFT relaxation tells the two apart. There Gd is trivalent, with its 4f electrons held in the core, so their levels are left out of the gap. Our DFT code has no PAW file of Eu, Gd or Yb with 4f in the core, so VASP calculated these cells. The undoped ones are our DFT code's. The blank's layer has as many cations as this one. What HSE06 adds to the blank is taken from a blank with eight. No cell was tested for whether bonds still join the silica to the hafnia.", "check_against_measurements": "At this dose the method failed its check. With La, Al and Y, mean shifts from the blank were 0.37 V off, where predicting no shift gives 0.29, though the three came out in the measured order. From the stack with no layer, which wasn't the check's zero, they were 0.20 V off. The measured values were interpolated or scaled from other doses, and the other elements and quantities are unchecked at this one. Measured with Gd alone, in other stacks: about −0.35 V from a cap of unknown dose, though +0.11 V without the gate's silicon overlayer (Caraveo-Frescas et al., Applied Physics Letters, 2012).", "limits": "There is no silicon channel, gate metal or fixed charge, and the layer was put at the interface by hand. The potentials have no explicit long-range electrostatics. PET-MAD's energies favour large dipoles more than r²SCAN's do, so it probably exaggerates differences between layers. The slab's free faces can set its gap. The melt's height is fixed by an assumed volume for each oxide, which the added thickness mostly repeats.", "note": "This is one small glass. Its step scatters from glass to glass by 0.6 to 1.2 V, depending on the layer, so only the mean of many is a prediction. A state's shares are of its weight inside VASP's PAW spheres, and another division would give other shares.", "zero_of_the_shifts": "The blank only adds HfO₂ to HfO₂, which should shift nothing, yet its vacuum step lies 0.41 ± 0.05 V from that of the stack with no layer, for an unknown cause. So the zero of these shifts is unsure by about that much, and those from the blank were mostly more negative than the measured ones.", "threshold_shift_of_all_cells_V": {"mean": -0.701, "standard_error": 0.078, "cells": 128, "mean_from_the_stack_with_no_layer": -0.291}, "r2SCAN": {"vacuum_step_hafnia_less_silica_eV": -0.421, "slab_gap_eV": 3.313, "highest_filled_state_shares": {"O": 0.9, "Si": 0.0, "Hf": 0.01, "Gd": 0.09}, "lowest_empty_state_shares": {"O": 0.56, "Si": 0.28, "Hf": 0.0, "Gd": 0.15}, "threshold_shift_V": -1.235, "largest_force_left_eV_per_angstrom": 0.565, "dopants": {"Gd": {"effective_coordination_number": 4.97, "oxygen_bond_angstrom": 2.275, "share_of_its_oxygens_on_Si": 0.44, "share_of_its_oxygens_on_Hf": 0.49}}, "Si_O_Si_bridges": 39, "oxygens_on_one_Si": 17, "O_O_bonds": 0}, "structure_from_the_learned_potentials": {"cell_angstrom": [10.5, 10.5, 31.0], "elements": "O Si O O Si O O O O O O O Si Si O O Si Si O O Si O O O O O O Si Si O Si Si O Si Si Si O Si O O O Si Si O O O O O Si Si O O Si Si O O O O O O Si O O O O Si O O O O Si O O O O Hf O O Hf O O O O O O O Hf O O O O O O Hf O O O O Hf O O O Hf Hf O O Hf Hf O O O O O O O O Hf O Hf O Hf Hf O Hf O Hf O Hf O Hf Hf O Hf O O Hf O Hf Hf O O Hf O Hf O O O O Gd Gd Gd O O Gd Gd O O O O Gd O Gd O O O O O Gd Gd Gd Gd O O Gd", "tags": "111010100010011100000100100111111011000101011111000100100001010010110010122222112211112221212122112212111122211111121222122221212111212122211211111111111111111111111111111111", "positions_angstrom": [[2.552, 5.813, 10.231], [3.325, 0.13, 15.206], [10.334, 1.74, 10.732], [10.174, 3.996, 5.374], [5.174, 2.795, 11.271], [6.128, 1.006, 5.852], [5.462, 1.536, 10.215], [4.032, 7.667, 8.475], [0.287, 7.834, 7.69], [8.171, 8.088, 8.039], [5.84, 8.224, 15.246], [9.475, 1.37, 5.765], [5.433, 10.312, 6.746], [2.94, 4.342, 9.644], [9.938, 8.484, 9.984], [9.271, 10.187, 11.811], [9.619, 8.668, 8.439], [2.504, 10.096, 7.008], [2.319, 4.42, 5.752], [2.261, 8.677, 6.205], [0.765, 8.012, 6.145], [6.894, 7.077, 10.067], [1.303, 0.606, 6.635], [10.314, 9.224, 5.534], [8.449, 7.723, 12.122], [5.412, 8.695, 6.428], [7.575, 3.194, 5.676], [2.51, 5.385, 15.163], [4.371, 7.87, 14.805], [4.063, 3.765, 10.64], [6.865, 7.582, 11.619], [8.894, 1.188, 11.26], [10.053, 4.263, 10.028], [4.936, 7.294, 7.171], [6.912, 4.796, 12.599], [0.562, 3.191, 10.738], [6.409, 2.52, 7.978], [6.594, 1.3, 9.039], [6.242, 6.45, 7.618], [1.788, 3.186, 9.663], [8.523, 5.543, 8.598], [9.684, 8.67, 11.572], [10.264, 0.127, 6.419], [7.962, 1.09, 9.872], [3.912, 8.063, 13.279], [4.878, 0.602, 15.285], [6.147, 8.988, 11.746], [1.528, 9.375, 17.353], [9.132, 2.937, 6.082], [0.816, 5.0, 6.006], [6.099, 10.469, 8.229], [3.252, 8.805, 10.912], [6.217, 2.586, 6.353], [9.75, 4.507, 8.471], [1.069, 3.563, 12.202], [9.269, 3.171, 7.686], [0.504, 5.069, 7.604], [4.152, 6.164, 6.294], [0.719, 6.55, 5.442], [3.409, 9.017, 15.664], [3.755, 4.588, 6.525], [3.739, 6.489, 15.441], [2.544, 9.824, 8.6], [3.454, 4.271, 8.089], [2.372, 1.165, 16.059], [7.463, 6.754, 8.611], [6.43, 3.82, 11.382], [8.264, 2.003, 12.469], [3.888, 0.28, 6.605], [4.923, 3.544, 6.026], [3.267, 8.673, 9.384], [9.679, 10.195, 7.882], [8.975, 2.039, 20.02], [2.683, 2.271, 23.606], [10.457, 2.262, 23.801], [4.087, 7.512, 24.096], [2.715, 0.514, 25.557], [7.967, 0.514, 25.558], [2.026, 0.642, 17.967], [0.426, 7.973, 12.335], [10.451, 5.759, 23.805], [7.961, 4.013, 25.572], [1.027, 9.351, 20.03], [6.495, 0.536, 21.671], [6.45, 1.935, 19.506], [4.698, 7.804, 18.043], [9.334, 4.009, 24.097], [2.711, 4.011, 25.567], [0.276, 0.507, 25.616], [9.229, 5.848, 20.019], [2.675, 5.756, 23.609], [6.648, 7.29, 21.13], [7.924, 5.757, 23.611], [7.899, 5.708, 21.522], [7.934, 2.273, 23.611], [10.458, 9.257, 23.797], [3.665, 9.274, 20.089], [9.481, 3.755, 17.954], [1.425, 2.262, 25.189], [7.964, 7.51, 25.562], [1.535, 4.192, 21.083], [5.523, 7.517, 25.626], [4.952, 7.732, 20.035], [10.337, 0.473, 20.319], [9.052, 3.939, 21.963], [3.956, 5.875, 19.831], [4.087, 4.013, 24.096], [6.676, 2.265, 25.193], [5.204, 9.262, 23.804], [0.346, 7.214, 18.368], [3.806, 0.532, 21.912], [3.832, 2.28, 19.974], [1.295, 1.889, 19.674], [3.878, 3.991, 22.03], [3.916, 7.535, 21.963], [0.273, 7.51, 25.621], [2.836, 5.685, 21.52], [5.527, 0.513, 25.619], [9.339, 7.508, 24.093], [5.52, 4.013, 25.625], [7.624, 9.287, 21.384], [4.093, 0.515, 24.092], [2.712, 7.51, 25.564], [6.671, 5.762, 25.196], [5.208, 2.266, 23.804], [7.556, 2.276, 21.393], [5.2, 5.765, 23.81], [2.38, 9.31, 21.571], [2.682, 9.26, 23.608], [10.326, 7.606, 20.27], [8.676, 3.078, 14.212], [6.234, 9.391, 19.754], [1.424, 9.257, 25.189], [1.273, 0.604, 21.826], [7.934, 9.26, 23.609], [2.506, 2.319, 21.443], [0.27, 4.009, 25.623], [9.344, 0.509, 24.091], [6.674, 9.262, 25.191], [9.017, 9.209, 19.854], [9.573, 7.466, 15.775], [1.42, 5.757, 25.193], [9.061, 7.589, 21.979], [4.982, 0.55, 20.112], [9.611, 4.7, 15.066], [10.296, 0.637, 18.106], [7.556, 2.371, 15.714], [7.79, 10.175, 17.207], [9.714, 9.11, 17.301], [5.137, 3.867, 19.322], [9.74, 6.447, 13.819], [5.32, 3.728, 17.292], [1.728, 5.582, 16.584], [8.305, 1.835, 17.718], [10.035, 5.573, 16.956], [8.521, 4.882, 12.731], [2.772, 0.279, 13.69], [4.689, 1.989, 12.578], [9.024, 0.381, 21.935], [5.739, 9.568, 16.994], [3.064, 3.907, 14.846], [2.601, 7.522, 17.454], [6.274, 6.31, 12.44], [6.711, 4.178, 20.946], [4.062, 0.344, 18.154], [10.277, 2.03, 14.553], [1.607, 6.001, 13.939], [2.375, 6.95, 12.102], [4.569, 10.25, 12.388], [10.221, 3.816, 19.953], [5.353, 2.926, 15.38], [1.43, 7.26, 21.403], [6.476, 4.115, 13.987], [1.689, 2.357, 13.885]]}, "structure_after_r2SCAN": {"cell_angstrom": [10.5, 10.5, 31.0], "elements": "O Si O O Si O O O O O O O Si Si O O Si Si O O Si O O O O O O Si Si O Si Si O Si Si Si O Si O O O Si Si O O O O O Si Si O O Si Si O O O O O O Si O O O O Si O O O O Si O O O O Hf O O Hf O O O O O O O Hf O O O O O O Hf O O O O Hf O O O Hf Hf O O Hf Hf O O O O O O O O Hf O Hf O Hf Hf O Hf O Hf O Hf O Hf Hf O Hf O O Hf O Hf Hf O O Hf O Hf O O O O Gd Gd Gd O O Gd Gd O O O O Gd O Gd O O O O O Gd Gd Gd Gd O O Gd", "tags": "111010100010011100000100100111111011000101011111000100100001010010110010122222112211112221212122112212111122211111121222122221212111212122211211111111111111111111111111111111", "positions_angstrom": [[2.498, 5.726, 10.176], [3.158, -0.21, 15.211], [10.317, 1.658, 10.731], [10.174, 3.996, 5.374], [5.087, 2.691, 11.291], [6.128, 1.006, 5.852], [5.476, 1.496, 10.22], [4.032, 7.667, 8.475], [0.287, 7.834, 7.69], [8.171, 8.088, 8.039], [5.763, 7.847, 15.375], [9.475, 1.37, 5.765], [5.433, 10.312, 6.746], [2.898, 4.258, 9.618], [9.95, 8.416, 9.976], [9.248, 10.075, 11.771], [9.619, 8.668, 8.439], [2.504, 10.096, 7.008], [2.319, 4.42, 5.752], [2.261, 8.677, 6.205], [0.765, 8.012, 6.145], [6.885, 7.056, 10.067], [1.303, 0.606, 6.635], [10.314, 9.224, 5.534], [8.49, 7.57, 12.095], [5.412, 8.695, 6.428], [7.575, 3.194, 5.676], [2.42, 5.095, 15.147], [4.3, 7.554, 14.876], [3.958, 3.635, 10.659], [6.892, 7.474, 11.64], [8.875, 1.063, 11.197], [10.036, 4.202, 10.023], [4.936, 7.294, 7.171], [6.86, 4.674, 12.657], [0.546, 3.106, 10.69], [6.409, 2.52, 7.978], [6.594, 1.3, 9.039], [6.242, 6.45, 7.618], [1.737, 3.108, 9.577], [8.523, 5.543, 8.598], [9.703, 8.56, 11.571], [10.264, 0.127, 6.419], [7.984, 1.021, 9.796], [3.927, 7.825, 13.341], [4.731, 0.254, 15.107], [6.208, 8.89, 11.841], [1.272, 8.973, 17.274], [9.132, 2.937, 6.082], [0.816, 5.0, 6.006], [6.099, 10.469, 8.229], [3.267, 8.744, 10.938], [6.217, 2.586, 6.353], [9.75, 4.507, 8.471], [1.086, 3.473, 12.142], [9.269, 3.171, 7.686], [0.504, 5.069, 7.604], [4.152, 6.164, 6.294], [0.719, 6.55, 5.442], [3.315, 8.697, 15.718], [3.755, 4.588, 6.525], [3.651, 6.167, 15.467], [2.544, 9.824, 8.6], [3.454, 4.271, 8.089], [2.241, 0.806, 16.106], [7.463, 6.754, 8.611], [6.313, 3.726, 11.459], [8.141, 1.85, 12.365], [3.888, 0.28, 6.605], [4.923, 3.544, 6.026], [3.291, 8.688, 9.4], [9.679, 10.195, 7.882], [8.687, 1.534, 20.004], [2.378, 1.716, 23.584], [10.153, 1.707, 23.779], [3.783, 6.957, 24.074], [2.411, -0.041, 25.535], [7.662, -0.041, 25.536], [1.743, 0.217, 17.951], [0.452, 7.877, 12.331], [10.146, 5.204, 23.783], [7.656, 3.458, 25.55], [0.729, 8.829, 20.034], [6.21, -0.041, 21.721], [6.148, 1.377, 19.641], [4.521, 7.256, 18.089], [9.03, 3.454, 24.075], [2.407, 3.456, 25.545], [-0.028, -0.048, 25.594], [8.923, 5.355, 19.996], [2.37, 5.202, 23.587], [6.393, 6.745, 21.104], [7.62, 5.202, 23.589], [7.622, 5.173, 21.523], [7.629, 1.718, 23.589], [10.153, 8.702, 23.775], [3.367, 8.69, 20.084], [9.25, 3.299, 17.89], [1.12, 1.707, 25.167], [7.659, 6.955, 25.54], [1.252, 3.644, 21.143], [5.218, 6.962, 25.604], [4.685, 7.172, 20.071], [10.059, -0.03, 20.289], [8.76, 3.411, 21.956], [3.66, 5.34, 19.824], [3.783, 3.458, 24.074], [6.371, 1.71, 25.171], [4.899, 8.707, 23.782], [0.128, 6.738, 18.398], [3.505, -0.033, 21.911], [3.565, 1.741, 19.995], [1.04, 1.406, 19.696], [3.596, 3.456, 22.013], [3.645, 6.965, 21.963], [-0.032, 6.955, 25.599], [2.55, 5.151, 21.522], [5.222, -0.042, 25.597], [9.034, 6.953, 24.071], [5.216, 3.458, 25.603], [7.352, 8.75, 21.381], [3.788, -0.04, 24.07], [2.407, 6.955, 25.542], [6.366, 5.207, 25.174], [4.904, 1.711, 23.782], [7.291, 1.694, 21.411], [4.896, 5.21, 23.788], [2.077, 8.772, 21.557], [2.377, 8.706, 23.586], [10.05, 7.088, 20.272], [8.666, 2.794, 14.104], [5.94, 8.863, 19.776], [1.119, 8.702, 25.167], [0.984, 0.081, 21.799], [7.629, 8.705, 23.587], [2.223, 1.796, 21.447], [-0.035, 3.454, 25.601], [9.04, -0.046, 24.069], [6.369, 8.707, 25.169], [8.737, 8.674, 19.84], [9.434, 7.074, 15.741], [1.115, 5.202, 25.171], [8.784, 7.048, 21.97], [4.684, -0.001, 20.187], [9.695, 4.335, 14.955], [10.095, 0.184, 18.148], [7.489, 1.957, 15.47], [7.538, 9.853, 17.287], [9.439, 8.7, 17.336], [4.909, 3.328, 19.332], [9.768, 6.188, 13.775], [5.677, 2.916, 17.356], [1.579, 5.233, 16.541], [7.851, 1.559, 17.659], [9.838, 5.147, 16.924], [8.472, 4.66, 12.711], [2.607, -0.05, 13.688], [4.602, 1.871, 12.608], [8.728, -0.142, 21.902], [5.516, 9.122, 17.164], [2.996, 3.616, 14.864], [2.366, 7.142, 17.536], [6.287, 6.2, 12.438], [6.442, 3.632, 20.959], [3.776, -0.157, 18.211], [10.24, 1.711, 14.312], [1.596, 5.77, 13.903], [2.387, 6.796, 12.086], [4.621, 10.074, 12.614], [9.947, 3.318, 19.934], [5.32, 2.58, 15.244], [1.157, 6.73, 21.389], [6.412, 4.055, 14.072], [1.688, 2.106, 13.757]]}, "run_times": ["melt and quench of 2 cells with the learned potential PET-MAD, 64 runs (174 atoms): 2,160 to 6,438 s each on 4 vCPUs (AMD EPYC, Intel Xeon).", "r²SCAN relaxation in VASP, 128 runs (174 atoms): 1,332 to 7,507 s each on 16 vCPUs (AMD EPYC, Intel Xeon).", "HSE06 single point in VASP, 4 runs (174 atoms): 1,498 to 1,744 s each on 16 vCPUs (AMD EPYC)."]}